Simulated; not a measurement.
{"formula": "SrCa5O6", "space_group": "C2/m", "property": "point defect", "of": {"defect": "Ca vacancy", "site": ["Ca", "4g", 0, 0.3334, 0]}, "method": {"name": "HSE06 supercell at one k-point, with the atoms held where r²SCAN left them after a search in PBEsol, and corrected for its size", "program": "VASP 6.6.1, with our DFT code for the band gap and the permittivities, and pydefect 0.10.1 for the correction", "known_error": "This sort of defect wasn't checked systematically, but donors' levels deeper than 0.1 eV were 0.3 eV from measured ones on average, and anion vacancies' 0.5 eV; it binds localised holes less deeply than our study in r²SCAN, by up to 2 eV in the widest gaps."}, "notes": ["VASP then ran HSE06 on six of the defect's structures and on the perfect cell, with the atoms held. Those are the states that were stable in r²SCAN or might become so, and the hybrid hasn't tested any other charge. The valence-band top is the perfect cell's highest level, moved by r²SCAN's step from its k-point to the true top, and the gap of 5.2 eV is HSE06's by our DFT code.", "At a charge of 0 or above, the vacancy's holes can bond the anions around it in many ways. So further starting structures brought those anions together, or moved one towards the empty site. The most promising new structures, if any, were also relaxed in r²SCAN, and count where it finds them clearly lower. A still lower one isn't ruled out.", "Only the nearest neighbours are listed, so longer bonds may be left out.", "The remaining notes are on the crystal's structure and ground state.", "The gap in r²SCAN is typically 20 to 30% too narrow, by our tests."], "caution": "Some of these results are doubtful; see the notes after them.", "structure": {"cell": {"a": 5.954, "b": 10.314, "c": 5.949, "beta": 109.48}, "sites": [["Sr", "2a", 0, 0, 0], ["Ca", "2d", 0, 0.5, 0.5], ["Ca", "4g", 0, 0.3334, 0], ["Ca", "4h", 0, 0.1683, 0.5], ["O", "4i", 0.2582, 0, 0.7435], ["O", "8j", 0.2433, 0.3281, 0.7462]], "relaxed_in": "r²SCAN", "starting_structure": "a calculated one from the Alexandria database"}, "values": {"host_band_gap_eV": 5.19, "stable_charges": [2, 1, -1, -2], "transition_levels": [{"charges": "+2/+1", "above_valence_band_eV": 0.44, "below_conduction_band_eV": 4.75}, {"charges": "+1/-1", "above_valence_band_eV": 0.5, "below_conduction_band_eV": 4.7}, {"charges": "-1/-2", "above_valence_band_eV": 0.88, "below_conduction_band_eV": 4.32}]}, "ground_state": {"method": "r²SCAN", "program": "our DFT code", "energy_above_hull_meV_per_atom": 19, "magnetic_order": "none"}, "notes_on_the_results": {"notes": ["Charges from +2 to −2 were calculated, in a supercell of 60 atoms whose images lie 9.7 Å apart. There, at one mean-value k-point, away from Γ, VASP relaxed 41 defect structures with PBEsol, and then, with r²SCAN, the best at each charge that the defect held. A relaxation stops, often at its first step in the second functional, once it is predicted to gain under 4 meV more in the first or 8 meV in the second, and that gain is counted. One that runs out of steps may have up to 50 meV left. The size correction (after Kumagai and Oba) uses a static permittivity of 15.3 to 15.6 by axis. Of three sites it is on the one that is lowest at a charge of −2, by 0.25 and 0.29 eV in PBEsol. Its other charges were started only there, and on another site its levels may differ.", "As the Fermi level rises through the gap, the defect's charge goes from +2 to +1, then −1, then −2. (+2/+1) lies 0.44 eV above the valence-band top and 4.75 eV below the conduction-band bottom. (+1/−1) lies 0.50 eV above the valence-band top and 4.70 eV below the conduction-band bottom. It takes more than one electron at once (negative U), and there the charge 0 lies 0.28 eV higher. (−1/−2) lies 0.88 eV above the valence-band top and 4.32 eV below the conduction-band bottom.", "Counting from the valence-band top, the study from r²SCAN's energies, in the same gap, has (+2/+1) at 0.02 eV; (+1/−1) unsettled at 0.20 eV; (−1/−2) at 1.39 eV. That study's energy at a charge of −1 isn't plain r²SCAN's, whose self-interaction tends to spread a carrier. The trapped hole's energy is taken from its orbital, as calculated in the same structure without that carrier. Not all of that study's levels are settled.", "At a charge of −2, its 6 nearest O (at first 2.42 Å away) move about 0.2 Å outwards. At a charge of −1, with one unpaired electron and 71% of the atoms' spin on one O, its 6 nearest O (at first 2.42 Å away) move about 0.2 Å outwards. At a charge of +1, with one unpaired electron and 72% of the atoms' spin on two O, one O atom nearby moves 2.2 Å, into the empty site, and then has 1 O at 1.43 Å. At a charge of +2, one O atom nearby moves 2.0 Å, into the empty site, and then has 2 O at 1.49 Å.", "At a charge of +1, HSE06 leaves a force of 1.6 eV/Å, net of any in the perfect cell, on an atom, so that state might gain up to some tenths of an eV by relaxing. With self-interaction taken out, the study in r²SCAN traps a hole 1.39 eV from the valence-band top, at a charge of −1. Methods can differ by half an eV or more on such a carrier, even on one structure.", "In the study in r²SCAN, the last hole at a charge of +2 is bound hardly more deeply, if at all, than one that traps itself in the perfect crystal, which gains 0.29 eV with its self-interaction avoided. So it may belong or pass to the host, and that charge may not be stable. HSE06 often makes so wide a gap too narrow, by a few tenths of an eV or, in the widest, by over 2 eV, so levels may lie further from one edge or both than is given, and one just inside the true gap may be missed."]}, "run_times": {"this_property": ["Our DFT code, r²SCAN single point (12 atoms, 60 k-points): 9 s on 4 vCPUs (AMD EPYC).", "Our DFT code, HSE06 single point with band energies (12 atoms, 36 k-points, bands at 1 k-point): 34 s on 16 vCPUs (AMD EPYC).", "Our DFT code, r²SCAN single point with band energies (12 atoms, 5×5×5 k-mesh, bands at 4 k-points): 13 s on 4 vCPUs (AMD EPYC).", "Our DFT code, r²SCAN DFPT Γ-point phonons, permittivity and Born charges with their ground state (12 atoms, 60 k-points, further k-points of its own for the field's response): 26 s on 16 vCPUs (AMD EPYC).", "pydefect, finite-size charge corrections, 46 runs: 2 to 5 s each on 4 vCPUs, summing to 2.0 min.", "Its runs, timed or not, include those on the perfect crystal, and the semilocal search for the defect's structures."]}}